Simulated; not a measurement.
{"pair": "Li–Fe", "atomic_numbers": [3, 26], "series": ["Short-range repulsion between Li and another atom", "Short-range repulsion between Fe and another atom"], "about": "The energy of two neutral atoms as they're pushed together, over that of the separate atoms in the same method. It sets how an ion scatters and slows in plasma etching, sputtering and implantation. Each value is that of the lowest electronic state found with the nuclei at rest. A real collision can be too fast to stay in that state, and can eject electrons, and in a solid the neighbours change the last few eV.", "method": "All-electron calculations in PySCF, spin-unrestricted, with scalar relativity (spin-free X2C), Gaussian nuclei, density fitting and no spin–orbit coupling. The basis is Dyall's uncontracted all-electron triple-zeta one, to which we added even-tempered diffuse functions, and d and f functions in its gaps. It has no counterpoise correction. Of the functionals, r²SCAN is the main one, and only ωB97M-V has a term for dispersion.", "search": "At each distance r²SCAN searched the spins and the numbers of filled σ, π, δ and φ orbitals, in the like double-zeta basis, with real orbitals and the symmetry C2v. It moved one electron at a time, tried the neighbouring distances' configurations and orbitals, and tried opposite spins on the two atoms. The other methods ranked up to twelve of its configurations within 2 eV of its lowest, in that basis. Its own lowest few and each of theirs were then run in the triple-zeta basis, where each method gives its lowest. They all start from r²SCAN's orbitals, so they can miss a state that it puts higher or lacks, as where Hartree–Fock would part the two spins further, or slide into another of the same symmetry. No solution's stability was tested, so one may be a saddle point, and too high. For each free atom, up to eight within 2 eV were run in every method. A d-block atom was also run from every high-spin filling of its s and d orbitals, and of their hybrids. Under about 100 eV, Hartree–Fock then made a like search of its own for the pair, and gives the lower of its two results. MP2 and CCSD(T) weren't run on that search's states.", "correlated_methods": "CCSD(T) is unrestricted MP2 in the triple-zeta basis, plus the difference between CCSD(T) and MP2 in the double-zeta one, without its highest empty orbitals. For the pair it's the lowest over the configurations that are lowest in r²SCAN, ωB97M-V or MP2. A run with an amplitude over 0.6 has broken down, and isn't counted, for the pair or for an atom. CCSD(T) also needs the same Hartree–Fock determinant in both bases. So under 100 eV it isn't given where a jump in the difference between their MP2 correlation energies suggests otherwise, as at about 0.2% of points. MP2 and CCSD(T) correlate all 29 electrons.", "formulas": "ZBL, Kr–C and Molière aren't calculations of this pair. They're the general screened Coulomb formulas that simulators of sputtering and implantation use, with the last two on Firsov's screening length, as in SDTrimSP's manual (Mutzke et al., report IPP 2019-02).", "numerical_checks": "A sample of 89 pairs was searched again, about twice as widely. Atoms with open d shells are the hardest to search, and there is one such atom in 39 of those pairs, and two in 14. Of the sample's 1845 distances, the second search was over 0.05 eV lower at 5 (at worst by 0.08 eV, for Mg–La at 2.2 Å, or 4% of its energy of 2.11 eV), and the first at 4 (at worst by 0.12 eV, for Br–Zr at 2 Å, or 7.1% of its energy of -1.67 eV). At 24 test geometries of 12 pairs, a much finer grid, exact integrals on the same density, and dropping fewer nearly dependent functions each moved r²SCAN's repulsion by at most 0.004 eV, and at most 0.7%.", "lab_check": "This sort of pair hasn't been checked against measurements, which we have only for pairs of noble gases. Pairs of noble gases missed our check against 26 curves of 14 pairs, which were fitted to the scattering of fast beams between 1954 and 1974, and mostly come from one review (Leonas, Sov. Phys. Usp. 15, 266 (1973)). At the middles of those curves, from 0.4 to 78 eV, r²SCAN's closest approach is off by a mean 5.4% (the mark was 5%, the signed mean is +3.7% and the worst 13%), CCSD(T)'s by 5.4% and the ZBL formula's by 9.7%. In its changes between pairs, of a mean 0.61 Å, r²SCAN is off by 21% (the mark was a third), with the right sign in 219 of the 222 over 0.1 Å.", "free_atoms_in_r²SCAN": {"Li": {"spin": 1, "highest_filled_level_eV": -3.26}, "Fe": {"spin": 4, "highest_filled_level_eV": -4.53}}, "energies_eV": [{"distance_Å": 0.07, "r²SCAN": 9739.1, "LDA": 9735.5, "PBE0": 9739.0, "ωB97M-V": 9740.3, "Hartree–Fock": 9746.4, "MP2": 9736.9, "CCSD(T)": 9739.8, "ZBL": 9711.0, "Kr–C": 9952.7, "Molière": 9470.4}, {"distance_Å": 0.1, "r²SCAN": 5734.4, "LDA": 5730.2, "PBE0": 5734.1, "ωB97M-V": 5735.1, "Hartree–Fock": 5740.4, "MP2": 5731.9, "CCSD(T)": 5734.7, "ZBL": 5710.1, "Kr–C": 5856.9, "Molière": 5589.5}, {"distance_Å": 0.125, "r²SCAN": 4027.8, "LDA": 4023.3, "PBE0": 4027.3, "ωB97M-V": 4028.3, "Hartree–Fock": 4033.5, "MP2": 4025.8, "CCSD(T)": 4028.1, "ZBL": 3993.8, "Kr–C": 4100.3, "Molière": 3921.0}, {"distance_Å": 0.15, "r²SCAN": 2968.8, "LDA": 2964.4, "PBE0": 2968.4, "ωB97M-V": 2969.3, "Hartree–Fock": 2974.6, "MP2": 2967.7, "CCSD(T)": 2969.4, "ZBL": 2931.2, "Kr–C": 3015.8, "Molière": 2888.1}, {"distance_Å": 0.2, "r²SCAN": 1744.4, "LDA": 1740.5, "PBE0": 1744.2, "ωB97M-V": 1744.9, "Hartree–Fock": 1749.7, "MP2": 1744.0, "CCSD(T)": 1745.0, "ZBL": 1732.6, "Kr–C": 1798.3, "Molière": 1728.0}, {"distance_Å": 0.25, "r²SCAN": 1085.9, "LDA": 1082.6, "PBE0": 1085.7, "ωB97M-V": 1086.2, "Hartree–Fock": 1090.4, "MP2": 1085.2, "CCSD(T)": 1086.1, "ZBL": 1109.7, "Kr–C": 1167.1, "Molière": 1130.1}, {"distance_Å": 0.3, "r²SCAN": 705.3, "LDA": 702.4, "PBE0": 705.2, "ωB97M-V": 705.6, "Hartree–Fock": 709.4, "MP2": 704.5, "CCSD(T)": 705.3, "ZBL": 749.5, "Kr–C": 800.4, "Molière": 785.7}, {"distance_Å": 0.35, "r²SCAN": 476.6, "LDA": 473.8, "PBE0": 476.6, "ωB97M-V": 476.9, "Hartree–Fock": 480.7, "MP2": 475.8, "CCSD(T)": 476.6, "ZBL": 526.3, "Kr–C": 570.6, "Molière": 571.2}, {"distance_Å": 0.4, "r²SCAN": 334.3, "LDA": 331.5, "PBE0": 334.2, "ωB97M-V": 334.6, "Hartree–Fock": 338.5, "MP2": 333.5, "CCSD(T)": 334.4, "ZBL": 380.8, "Kr–C": 418.6, "Molière": 429.4}, {"distance_Å": 0.45, "r²SCAN": 242.4, "LDA": 239.5, "PBE0": 242.3, "ωB97M-V": 242.7, "Hartree–Fock": 246.8, "MP2": 241.7, "CCSD(T)": 242.7, "ZBL": 282.3, "Kr–C": 314.1, "Molière": 331.2}, {"distance_Å": 0.5, "r²SCAN": 180.5, "LDA": 177.6, "PBE0": 180.5, "ωB97M-V": 180.9, "Hartree–Fock": 185.4, "MP2": 180.0, "CCSD(T)": 181.0, "ZBL": 213.5, "Kr–C": 240.0, "Molière": 260.6}, {"distance_Å": 0.6, "r²SCAN": 104.9, "LDA": 102.1, "PBE0": 105.1, "ωB97M-V": 105.4, "Hartree–Fock": 110.6, "MP2": 104.7, "CCSD(T)": 105.9, "ZBL": 128.2, "Kr–C": 146.4, "Molière": 168.4}, {"distance_Å": 0.7, "r²SCAN": 61.96, "LDA": 59.31, "PBE0": 62.25, "ωB97M-V": 62.41, "Hartree–Fock": 67.85, "MP2": 61.74, "CCSD(T)": 62.96, "ZBL": 80.97, "Kr–C": 93.43, "Molière": 113.2}, {"distance_Å": 0.8, "r²SCAN": 36.59, "LDA": 34.1, "PBE0": 36.92, "ωB97M-V": 36.98, "Hartree–Fock": 42.27, "MP2": 36.38, "CCSD(T)": 37.46, "ZBL": 53.1, "Kr–C": 61.81, "Molière": 78.19}, {"distance_Å": 0.9, "r²SCAN": 21.88, "LDA": 19.54, "PBE0": 22.26, "ωB97M-V": 22.24, "Hartree–Fock": 26.88, "MP2": 21.8, "CCSD(T)": 22.64, "ZBL": 35.86, "Kr–C": 42.08, "Molière": 55.02}, {"distance_Å": 1.0, "r²SCAN": 13.56, "LDA": 11.36, "PBE0": 14.0, "ωB97M-V": 13.92, "Hartree–Fock": 17.69, "MP2": 13.72, "CCSD(T)": 14.24, "ZBL": 24.79, "Kr–C": 29.32, "Molière": 39.26}, {"distance_Å": 1.1, "r²SCAN": 8.588, "LDA": 6.871, "PBE0": 8.881, "ωB97M-V": 8.95, "Hartree–Fock": 12.25, "MP2": 8.16, "CCSD(T)": 9.075, "ZBL": 17.46, "Kr–C": 20.82, "Molière": 28.32}, {"distance_Å": 1.2, "r²SCAN": 5.491, "LDA": 3.982, "PBE0": 5.8, "ωB97M-V": 5.841, "Hartree–Fock": 8.971, "MP2": 5.461, "CCSD(T)": 5.959, "ZBL": 12.5, "Kr–C": 15.02, "Molière": 20.61}, {"distance_Å": 1.3, "r²SCAN": 3.548, "LDA": 2.257, "PBE0": 3.865, "ωB97M-V": 3.884, "Hartree–Fock": 6.927, "MP2": 3.743, "CCSD(T)": 4.006, "ZBL": 9.078, "Kr–C": 10.97, "Molière": 15.1}, {"distance_Å": 1.4, "r²SCAN": 2.23, "LDA": 1.158, "PBE0": 2.559, "ωB97M-V": 2.566, "Hartree–Fock": 5.578, "MP2": 2.424, "CCSD(T)": 2.7, "ZBL": 6.673, "Kr–C": 8.101, "Molière": 11.14}, {"distance_Å": 1.5, "r²SCAN": 1.269, "LDA": 0.378, "PBE0": 1.615, "ωB97M-V": 1.624, "Hartree–Fock": 4.472, "MP2": 1.497, "CCSD(T)": 1.772, "ZBL": 4.96, "Kr–C": 6.034, "Molière": 8.254}, {"distance_Å": 1.6, "r²SCAN": 0.546, "LDA": -0.243, "PBE0": 0.908, "ωB97M-V": 0.926, "Hartree–Fock": 3.582, "MP2": 0.844, "CCSD(T)": 1.094, "ZBL": 3.726, "Kr–C": 4.527, "Molière": 6.145}, {"distance_Å": 1.8, "r²SCAN": -0.405, "LDA": -1.108, "PBE0": -0.024, "ωB97M-V": 0.016, "Hartree–Fock": 2.299, "MP2": 0.107, "CCSD(T)": 0.246, "ZBL": 2.162, "Kr–C": 2.592, "Molière": 3.444}, {"distance_Å": 2.0, "r²SCAN": -0.898, "LDA": -1.54, "PBE0": -0.512, "ωB97M-V": -0.455, "Hartree–Fock": 1.48, "MP2": -0.248, "CCSD(T)": -0.163, "ZBL": 1.298, "Kr–C": 1.511, "Molière": 1.955}], "closest_approach": {"about": "The turning point of a head-on collision with that energy in the centre-of-mass frame, by interpolating each method's energies.", "values": [{"energy_eV": 1, "distance_Å": {"r²SCAN": 1.534, "LDA": 1.418, "PBE0": 1.585, "ωB97M-V": 1.588, "MP2": 1.573, "CCSD(T)": 1.616, "ZBL": 2.107, "Kr–C": 2.156, "Molière": 2.241}, "formulas'_errors_in_%_of_r²SCAN's_distance": {"ZBL": 37.3, "Kr–C": 40.6, "Molière": 46.1}, "of_the_methods_but_Hartree–Fock": {"spread_in_%_of_r²SCAN's_distance": 12.9, "against_ZBL": "all stop the atoms closer together"}}, {"energy_eV": 3, "distance_Å": {"r²SCAN": 1.337, "LDA": 1.251, "PBE0": 1.362, "ωB97M-V": 1.363, "Hartree–Fock": 1.68, "MP2": 1.352, "CCSD(T)": 1.374, "ZBL": 1.678, "Kr–C": 1.747, "Molière": 1.848}, "formulas'_errors_in_%_of_r²SCAN's_distance": {"ZBL": 25.5, "Kr–C": 30.6, "Molière": 38.2}, "of_the_methods_but_Hartree–Fock": {"spread_in_%_of_r²SCAN's_distance": 9.2, "against_ZBL": "all stop the atoms closer together"}}, {"energy_eV": 10, "distance_Å": {"r²SCAN": 1.066, "LDA": 1.025, "PBE0": 1.073, "ωB97M-V": 1.074, "Hartree–Fock": 1.163, "MP2": 1.06, "CCSD(T)": 1.078, "ZBL": 1.269, "Kr–C": 1.33, "Molière": 1.436}, "formulas'_errors_in_%_of_r²SCAN's_distance": {"ZBL": 19.0, "Kr–C": 24.8, "Molière": 34.6}, "of_the_methods_but_Hartree–Fock": {"spread_in_%_of_r²SCAN's_distance": 5.0, "against_ZBL": "all stop the atoms closer together"}}, {"energy_eV": 30, "distance_Å": {"r²SCAN": 0.838, "LDA": 0.823, "PBE0": 0.84, "ωB97M-V": 0.841, "Hartree–Fock": 0.875, "MP2": 0.837, "CCSD(T)": 0.843, "ZBL": 0.948, "Kr–C": 0.993, "Molière": 1.082}, "formulas'_errors_in_%_of_r²SCAN's_distance": {"ZBL": 13.1, "Kr–C": 18.5, "Molière": 29.1}, "of_the_methods_but_Hartree–Fock": {"spread_in_%_of_r²SCAN's_distance": 2.4, "against_ZBL": "all stop the atoms closer together"}}, {"energy_eV": 100, "distance_Å": {"r²SCAN": 0.609, "LDA": 0.604, "PBE0": 0.609, "ωB97M-V": 0.61, "Hartree–Fock": 0.62, "MP2": 0.609, "CCSD(T)": 0.611, "ZBL": 0.653, "Kr–C": 0.684, "Molière": 0.733}, "formulas'_errors_in_%_of_r²SCAN's_distance": {"ZBL": 7.2, "Kr–C": 12.4, "Molière": 20.3}, "of_the_methods_but_Hartree–Fock": {"spread_in_%_of_r²SCAN's_distance": 1.2, "against_ZBL": "all stop the atoms closer together"}}, {"energy_eV": 300, "distance_Å": {"r²SCAN": 0.4163, "LDA": 0.4149, "PBE0": 0.4163, "ωB97M-V": 0.4165, "Hartree–Fock": 0.4185, "MP2": 0.4159, "CCSD(T)": 0.4164, "ZBL": 0.4395, "Kr–C": 0.4583, "Molière": 0.4702}, "formulas'_errors_in_%_of_r²SCAN's_distance": {"ZBL": 5.6, "Kr–C": 10.1, "Molière": 12.9}, "of_the_methods_but_Hartree–Fock": {"spread_in_%_of_r²SCAN's_distance": 0.4, "against_ZBL": "all stop the atoms closer together"}}, {"energy_eV": 1000, "distance_Å": {"r²SCAN": 0.2592, "LDA": 0.2589, "PBE0": 0.2592, "ωB97M-V": 0.2593, "Hartree–Fock": 0.2597, "MP2": 0.2591, "CCSD(T)": 0.2592, "ZBL": 0.2627, "Kr–C": 0.2698, "Molière": 0.266}, "formulas'_errors_in_%_of_r²SCAN's_distance": {"ZBL": 1.3, "Kr–C": 4.1, "Molière": 2.6}, "of_the_methods_but_Hartree–Fock": {"spread_in_%_of_r²SCAN's_distance": 0.1, "against_ZBL": "all stop the atoms closer together"}}, {"energy_eV": 3000, "distance_Å": {"r²SCAN": 0.1491, "LDA": 0.149, "PBE0": 0.1491, "ωB97M-V": 0.1491, "Hartree–Fock": 0.1493, "MP2": 0.1491, "CCSD(T)": 0.1491, "ZBL": 0.148, "Kr–C": 0.1505, "Molière": 0.1467}, "formulas'_errors_in_%_of_r²SCAN's_distance": {"ZBL": -0.7, "Kr–C": 0.9, "Molière": -1.6}, "of_the_methods_but_Hartree–Fock": {"spread_in_%_of_r²SCAN's_distance": 0.1, "against_ZBL": "all stop the atoms farther apart"}}]}, "momentum_transfer_cross_section": {"about": "The classical scattering integral of 1 − cos θ over the impact area, at that energy in the centre-of-mass frame, by our own quadrature. A calculated curve counts only where it's positive, so the pair's attraction is left out. The nuclear stopping is the energy that the moving atom loses to one at rest, integrated over the impact area, and so is that area times half its loss in a head-on collision. It's for the elements' mean masses, and leaves out electronic stopping.", "values": [{"energy_eV": 100, "area_Å²": {"r²SCAN": 1.45, "LDA": 1.42, "PBE0": 1.45, "ωB97M-V": 1.45, "MP2": 1.45, "CCSD(T)": 1.46, "ZBL": 1.72, "Kr–C": 1.89, "Molière": 2.22}, "formulas'_errors_in_%_of_r²SCAN's_area": {"ZBL": 18.6, "Kr–C": 30.5, "Molière": 53.1}, "nuclear_stopping": {"Li on Fe": {"energy_in_the_laboratory_eV": 112, "eV_Å²": {"r²SCAN": 32.1, "ZBL": 38.0}}, "Fe on Li": {"energy_in_the_laboratory_eV": 905, "eV_Å²": {"r²SCAN": 258.0, "ZBL": 306.0}}}}, {"energy_eV": 300, "area_Å²": {"r²SCAN": 0.729, "LDA": 0.722, "PBE0": 0.729, "ωB97M-V": 0.73, "MP2": 0.727, "CCSD(T)": 0.73, "ZBL": 0.821, "Kr–C": 0.898, "Molière": 0.991}, "formulas'_errors_in_%_of_r²SCAN's_area": {"ZBL": 12.6, "Kr–C": 23.2, "Molière": 36.0}, "nuclear_stopping": {"Li on Fe": {"energy_in_the_laboratory_eV": 337, "eV_Å²": {"r²SCAN": 48.4, "ZBL": 54.4}}, "Fe on Li": {"energy_in_the_laboratory_eV": 2714, "eV_Å²": {"r²SCAN": 389.0, "ZBL": 438.0}}}}, {"energy_eV": 1000, "area_Å²": {"r²SCAN": 0.298, "LDA": 0.297, "PBE0": 0.298, "ωB97M-V": 0.298, "MP2": 0.298, "CCSD(T)": 0.298, "ZBL": 0.318, "Kr–C": 0.341, "Molière": 0.344}, "formulas'_errors_in_%_of_r²SCAN's_area": {"ZBL": 6.8, "Kr–C": 14.4, "Molière": 15.5}, "nuclear_stopping": {"Li on Fe": {"energy_in_the_laboratory_eV": 1124, "eV_Å²": {"r²SCAN": 65.9, "ZBL": 70.3}}, "Fe on Li": {"energy_in_the_laboratory_eV": 9047, "eV_Å²": {"r²SCAN": 530.0, "ZBL": 566.0}}}}, {"energy_eV": 3000, "area_Å²": {"r²SCAN": 0.113, "LDA": 0.113, "PBE0": 0.113, "ωB97M-V": 0.113, "MP2": 0.113, "CCSD(T)": 0.113, "ZBL": 0.113, "Kr–C": 0.118, "Molière": 0.114}, "formulas'_errors_in_%_of_r²SCAN's_area": {"ZBL": 0.4, "Kr–C": 4.9, "Molière": 1.3}, "nuclear_stopping": {"Li on Fe": {"energy_in_the_laboratory_eV": 3373, "eV_Å²": {"r²SCAN": 74.8, "ZBL": 75.1}}, "Fe on Li": {"energy_in_the_laboratory_eV": 27140, "eV_Å²": {"r²SCAN": 602.0, "ZBL": 605.0}}}}]}, "electronic_states": {"about": "In r²SCAN. The screening is the energy as a share of the bare nuclei's repulsion. The spin is the excess of electrons with one spin over those with the other, or 2S. Where S² is well over S(S + 1), the determinant mixes several spin states, and its spin needn't be the true ground state's. Other methods' spins are given where their lowest configuration's differs. A dipole is positive if the second atom's end is. The next configuration's energy is over the lowest's, and is given only where one that was run lies within 1 eV. It has to differ in its numbers of σ, π, δ or φ electrons, or of doubly filled orbitals.", "values": [{"distance_Å": 0.07, "screening": 0.607, "electrons": "13 σ, 12 π, 4 δ", "spin": 1, "S²": 0.75, "highest_filled_level_eV": -3.86, "dipole_D": 1.2, "starts_tried": 12}, {"distance_Å": 0.1, "screening": 0.511, "electrons": "13 σ, 12 π, 4 δ", "spin": 1, "S²": 0.75, "highest_filled_level_eV": -3.05, "dipole_D": 1.25, "next_configuration_eV": 0.46, "starts_tried": 13}, {"distance_Å": 0.125, "screening": 0.448, "electrons": "14 σ, 12 π, 3 δ", "spin": 1, "S²": 0.75, "highest_filled_level_eV": -5.22, "dipole_D": 1.74, "next_configuration_eV": 0.16, "starts_tried": 14}, {"distance_Å": 0.15, "screening": 0.396, "electrons": "14 σ, 12 π, 3 δ", "spin": 1, "S²": 0.75, "highest_filled_level_eV": -5.23, "dipole_D": 1.78, "next_configuration_eV": 0.61, "starts_tried": 15}, {"distance_Å": 0.2, "screening": 0.311, "electrons": "14 σ, 12 π, 3 δ", "spin": 1, "S²": 0.75, "highest_filled_level_eV": -5.25, "dipole_D": 1.79, "starts_tried": 7}, {"distance_Å": 0.25, "screening": 0.242, "electrons": "14 σ, 12 π, 3 δ", "spin": 1, "S²": 0.75, "highest_filled_level_eV": -5.27, "dipole_D": 1.83, "starts_tried": 7}, {"distance_Å": 0.3, "screening": 0.188, "electrons": "14 σ, 12 π, 3 δ", "spin": 1, "S²": 0.75, "highest_filled_level_eV": -5.35, "dipole_D": 1.95, "starts_tried": 7}, {"distance_Å": 0.35, "screening": 0.149, "electrons": "14 σ, 12 π, 3 δ", "spin": 1, "S²": 0.75, "highest_filled_level_eV": -5.13, "dipole_D": 2.11, "starts_tried": 7}, {"distance_Å": 0.4, "screening": 0.119, "electrons": "14 σ, 12 π, 3 δ", "spin": 1, "S²": 0.75, "highest_filled_level_eV": -4.61, "dipole_D": 2.28, "starts_tried": 10}, {"distance_Å": 0.45, "screening": 0.0971, "electrons": "14 σ, 12 π, 3 δ", "spin": 1, "S²": 0.75, "highest_filled_level_eV": -4.18, "dipole_D": 2.42, "starts_tried": 11}, {"distance_Å": 0.5, "screening": 0.0804, "electrons": "14 σ, 12 π, 3 δ", "spin": 1, "S²": 0.75, "highest_filled_level_eV": -3.86, "dipole_D": 2.53, "starts_tried": 13}, {"distance_Å": 0.6, "screening": 0.056, "electrons": "14 σ, 12 π, 3 δ", "spin": 1, "S²": 0.75, "highest_filled_level_eV": -3.53, "dipole_D": 2.6, "starts_tried": 15}, {"distance_Å": 0.7, "screening": 0.0386, "electrons": "14 σ, 12 π, 3 δ", "spin": 1, "S²": 0.75, "highest_filled_level_eV": -3.42, "dipole_D": 2.45, "starts_tried": 15}, {"distance_Å": 0.8, "screening": 0.0261, "electrons": "14 σ, 12 π, 3 δ", "spin": 1, "S²": 0.75, "highest_filled_level_eV": -3.38, "dipole_D": 2.17, "spin_in_other_methods": {"Hartree–Fock": 3}, "starts_tried": 15}, {"distance_Å": 0.9, "screening": 0.0175, "electrons": "14 σ, 12 π, 3 δ", "spin": 1, "S²": 0.76, "highest_filled_level_eV": -3.38, "dipole_D": 1.81, "spin_in_other_methods": {"Hartree–Fock": 3}, "next_configuration_eV": 0.81, "starts_tried": 16}, {"distance_Å": 1.0, "screening": 0.0121, "electrons": "14 σ, 12 π, 3 δ", "spin": 1, "S²": 0.79, "highest_filled_level_eV": -3.33, "dipole_D": 1.39, "spin_in_other_methods": {"Hartree–Fock": 3}, "next_configuration_eV": 0.22, "starts_tried": 18}, {"distance_Å": 1.1, "screening": 0.00841, "electrons": "15 σ, 12 π, 2 δ", "spin": 3, "S²": 3.89, "highest_filled_level_eV": -4.47, "dipole_D": -1.72, "spin_in_other_methods": {"MP2": 1}, "next_configuration_eV": 0.33, "starts_tried": 19}, {"distance_Å": 1.2, "screening": 0.00587, "electrons": "15 σ, 12 π, 2 δ", "spin": 3, "S²": 3.91, "highest_filled_level_eV": -4.73, "dipole_D": -1.68, "spin_in_other_methods": {"MP2": 1}, "next_configuration_eV": 0.79, "starts_tried": 15}, {"distance_Å": 1.3, "screening": 0.00411, "electrons": "15 σ, 12 π, 2 δ", "spin": 3, "S²": 3.92, "highest_filled_level_eV": -4.6, "dipole_D": -1.81, "starts_tried": 15}, {"distance_Å": 1.4, "screening": 0.00278, "electrons": "15 σ, 12 π, 2 δ", "spin": 3, "S²": 3.91, "highest_filled_level_eV": -4.5, "dipole_D": -2.05, "next_configuration_eV": 0.84, "starts_tried": 15}, {"distance_Å": 1.5, "screening": 0.0017, "electrons": "15 σ, 12 π, 2 δ", "spin": 3, "S²": 3.9, "highest_filled_level_eV": -4.43, "dipole_D": -2.26, "next_configuration_eV": 0.67, "starts_tried": 15}, {"distance_Å": 1.6, "screening": 0.000778, "electrons": "15 σ, 12 π, 2 δ", "spin": 3, "S²": 3.91, "highest_filled_level_eV": -4.4, "dipole_D": -2.4, "next_configuration_eV": 0.52, "starts_tried": 16}, {"distance_Å": 1.8, "screening": -0.00065, "electrons": "15 σ, 12 π, 2 δ", "spin": 3, "S²": 3.96, "highest_filled_level_eV": -3.75, "dipole_D": -2.58, "next_configuration_eV": 0.32, "starts_tried": 18}, {"distance_Å": 2.0, "screening": -0.0016, "electrons": "15 σ, 12 π, 2 δ", "spin": 3, "S²": 4.01, "highest_filled_level_eV": -3.28, "dipole_D": -2.79, "next_configuration_eV": 0.19, "starts_tried": 19}]}, "convergence_with_the_basis": [{"distance_Å": 0.15, "r²SCAN_eV": {"double_zeta": 2975.0, "triple_zeta": 2968.8, "quadruple_zeta": 2967.8}, "triple_over_quadruple_in_%": 0.0}, {"distance_Å": 0.4, "r²SCAN_eV": {"double_zeta": 336.7, "triple_zeta": 334.3, "quadruple_zeta": 334.1}, "triple_over_quadruple_in_%": 0.1}, {"distance_Å": 0.8, "r²SCAN_eV": {"double_zeta": 36.92, "triple_zeta": 36.59, "quadruple_zeta": 36.56}, "triple_over_quadruple_in_%": 0.1}, {"distance_Å": 1.3, "r²SCAN_eV": {"double_zeta": 3.606, "triple_zeta": 3.548, "quadruple_zeta": 3.547}, "triple_over_quadruple_in_%": 0.0}], "against_VASP": {"about": "How close VASP's PAW files can come. These are other runs than those above: r²SCAN without spin and with Fermi smearing of 0.3 eV, for the pair and its atoms, so that both codes treat spin and occupations alike. The values are free energies. VASP had its PBE-made files, a cubic box of 11 Å and the stated cutoff. Its error is against PySCF with all electrons, and includes those of its frozen cores, its overlapping spheres, its cutoff and its box, and that of PySCF's basis. The box's reached 3.5% in tests with Cs, at 3 eV. VASP's error is given as a percentage only where the all-electron repulsion is over 3 eV. A null is a run that didn't converge or finish, as VASP's may not where its spheres overlap far.", "values": [{"distance_Å": 0.5, "all_electrons_eV": 178.0, "VASP_eV": {"Li and Fe at 400 eV": 51.7, "Li_sv and Fe_pv at 500 eV": 150.1, "Li_AE_GW and Fe_sv_GW at 900 eV": 277.0}, "error_in_%": {"Li and Fe at 400 eV": -71.0, "Li_sv and Fe_pv at 500 eV": -15.7, "Li_AE_GW and Fe_sv_GW at 900 eV": 55.6}}, {"distance_Å": 0.6, "all_electrons_eV": 102.4, "VASP_eV": {"Li and Fe at 400 eV": 26.58, "Li_sv and Fe_pv at 500 eV": 30.48, "Li_AE_GW and Fe_sv_GW at 900 eV": 143.0}, "error_in_%": {"Li and Fe at 400 eV": -74.0, "Li_sv and Fe_pv at 500 eV": -70.2, "Li_AE_GW and Fe_sv_GW at 900 eV": 39.6}}, {"distance_Å": 0.7, "all_electrons_eV": 59.53, "VASP_eV": {"Li and Fe at 400 eV": 13.09, "Li_sv and Fe_pv at 500 eV": -30.93, "Li_AE_GW and Fe_sv_GW at 900 eV": 74.24}, "error_in_%": {"Li and Fe at 400 eV": -78.0, "Li_sv and Fe_pv at 500 eV": -152.0, "Li_AE_GW and Fe_sv_GW at 900 eV": 24.7}}, {"distance_Å": 0.8, "all_electrons_eV": 34.17, "VASP_eV": {"Li and Fe at 400 eV": 6.398, "Li_sv and Fe_pv at 500 eV": -42.72, "Li_AE_GW and Fe_sv_GW at 900 eV": 39.06}, "error_in_%": {"Li and Fe at 400 eV": -81.3, "Li_sv and Fe_pv at 500 eV": -225.0, "Li_AE_GW and Fe_sv_GW at 900 eV": 14.3}}, {"distance_Å": 0.9, "all_electrons_eV": 19.46, "VASP_eV": {"Li and Fe at 400 eV": 3.555, "Li_sv and Fe_pv at 500 eV": -24.31, "Li_AE_GW and Fe_sv_GW at 900 eV": 21.03}, "error_in_%": {"Li and Fe at 400 eV": -81.7, "Li_sv and Fe_pv at 500 eV": -224.9, "Li_AE_GW and Fe_sv_GW at 900 eV": 8.1}}, {"distance_Å": 1.0, "all_electrons_eV": 11.14, "VASP_eV": {"Li and Fe at 400 eV": 2.581, "Li_sv and Fe_pv at 500 eV": -5.209, "Li_AE_GW and Fe_sv_GW at 900 eV": 11.71}, "error_in_%": {"Li and Fe at 400 eV": -76.8, "Li_sv and Fe_pv at 500 eV": -146.7, "Li_AE_GW and Fe_sv_GW at 900 eV": 5.1}}, {"distance_Å": 1.1, "all_electrons_eV": 6.514, "VASP_eV": {"Li and Fe at 400 eV": 2.236, "Li_sv and Fe_pv at 500 eV": 3.446, "Li_AE_GW and Fe_sv_GW at 900 eV": 6.804}, "error_in_%": {"Li and Fe at 400 eV": -65.7, "Li_sv and Fe_pv at 500 eV": -47.1, "Li_AE_GW and Fe_sv_GW at 900 eV": 4.4}}, {"distance_Å": 1.2, "all_electrons_eV": 3.928, "VASP_eV": {"Li and Fe at 400 eV": 1.944, "Li_sv and Fe_pv at 500 eV": 3.772, "Li_AE_GW and Fe_sv_GW at 900 eV": 4.129}, "error_in_%": {"Li and Fe at 400 eV": -50.5, "Li_sv and Fe_pv at 500 eV": -4.0, "Li_AE_GW and Fe_sv_GW at 900 eV": 5.1}}, {"distance_Å": 1.3, "all_electrons_eV": 2.427, "VASP_eV": {"Li and Fe at 400 eV": 1.56, "Li_sv and Fe_pv at 500 eV": 2.655, "Li_AE_GW and Fe_sv_GW at 900 eV": 2.564}}, {"distance_Å": 1.4, "all_electrons_eV": 1.459, "VASP_eV": {"Li and Fe at 400 eV": 1.092, "Li_sv and Fe_pv at 500 eV": 1.666, "Li_AE_GW and Fe_sv_GW at 900 eV": 1.545}}, {"distance_Å": 1.5, "all_electrons_eV": 0.722, "VASP_eV": {"Li and Fe at 400 eV": 0.572, "Li_sv and Fe_pv at 500 eV": 0.851, "Li_AE_GW and Fe_sv_GW at 900 eV": 0.777}}, {"distance_Å": 1.6, "all_electrons_eV": 0.094, "VASP_eV": {"Li and Fe at 400 eV": 0.038, "Li_sv and Fe_pv at 500 eV": 0.176, "Li_AE_GW and Fe_sv_GW at 900 eV": 0.132}}]}, "run_times": ["a free atom's levels in PySCF, in r²SCAN and then Hartree–Fock, to choose its frozen core, 2 runs (1 atoms): 3 to 9 s each on 16 vCPUs (AMD EPYC).", "all-electron runs of a free atom in PySCF: a search of its configurations in r²SCAN, and then LDA, PBE0, ωB97M-V, Hartree–Fock, MP2 and CCSD(T), 2 runs (1 atoms): 7 to 132 s each on 16 vCPUs (AMD EPYC).", "all-electron runs of the pair at each distance in PySCF: a search of its configurations in r²SCAN, and then LDA, PBE0, ωB97M-V, Hartree–Fock, MP2 and CCSD(T) (2 atoms): 2,240 s on 16 vCPUs (AMD EPYC).", "a search of the pair's configurations, in all-electron Hartree–Fock in PySCF (2 atoms): 285 s on 16 vCPUs (AMD EPYC).", "all-electron runs of a free atom in PySCF, from each high-spin filling of its s and d orbitals: r²SCAN, LDA, PBE0, ωB97M-V, Hartree–Fock, MP2 and CCSD(T) (1 atoms): 222 s on 16 vCPUs (Intel Xeon).", "a wider search of the pair's configurations, in all-electron r²SCAN in PySCF (2 atoms): 682 s on 16 vCPUs (Intel Xeon).", "all-electron r²SCAN single points without spin in PySCF, of the pair and its atoms (2 atoms): 69 s on 16 vCPUs (Intel Xeon)."]}